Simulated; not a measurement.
{"formula": "KCuAm2S4", "space_group": "Cmcm", "property": "orbital make-up of the electronic states", "method": {"name": "r²SCAN, with Löwdin's projections of the states", "program": "our DFT code", "known_error": "In our tests on 61 crystals, our DFT code and VASP agreed within 0.05 eV on a centre and 1 point on a share nine times in ten, but another choice of orbitals often changes a share by 10 to 60% of itself, and typically moves a centre by 0.1 eV, or by 0.3 for an early metal's d and 0.7 for a metal's p."}, "notes": ["Our DFT code projects the states on free atoms' orbitals, made orthogonal by Löwdin's method, and our own script averages over energy, so counts and shares are approximate.", "A shell's centre is the mean energy of the middle 80% of its filled states, over all its element's atoms, and its marks are the means around their 10% and 90% points. Its count includes its share of the bonds, so a formally empty shell has one too.", "Energies are from the Fermi level, and states are counted down to −12 eV, or −17 for K 3p, Am 6d and S 3p. A shell may have gaps between its marks, so its centre is a mean and needn't be a level. Weight in a distant band can pull a mark far out, and the centre too.", "In reality the 5f states of Am are much changed by spin–orbit coupling and by correlation, which are left out, so their figures are only a rough guide.", "Densities of states are of both spins, and are converged to about 5%, except beside narrow peaks and in dips. Those at the Fermi level are averaged over about 0.1 eV, so beside a steep edge they take in its tail.", "The empty d shell of K isn't projected on, though those of Ca, Sr and Ba are. So the other atoms' figures take in part of that weight, and can read up to about a fifth higher than they would beside one of those three.", "The rest of the states lies in shells that aren't named, such as most elements' outer s, or in no orbital, as between the atoms. Most metals' empty p shells aren't projected on, so their neighbours' counts and shares take in part of that weight.", "The d shell of Am is wide enough to take in part of the neighbours' states, so its weight in the filled states and at the Fermi level can be too high.", "The remaining notes are on the crystal's structure and ground state.", "Nearly all the compounds of Am from which the hull is built are copies of like elements' compounds, so a missing competing phase is likelier than usual.", "A partly filled 5f shell has several states in r²SCAN, and a calculation can end in one that is up to 0.1 eV per atom above the lowest, with another gap and another ranking of the magnetic orders. In our tests against measurement, r²SCAN bound trivalent americium too weakly, by about 0.8 eV for each Am atom, and tetravalent by 0.4. So it can make americium divalent where it really isn't.", "The ground state's moments on americium are the spins alone, without the orbital moments that spin–orbit coupling brings. In trivalent americium, the usual kind, the orbital moment cancels the spin, so americium may really have no moment.", "r²SCAN puts the filled 5f levels of americium too high and the empty ones too low, which can close a gap, and then makes its magnetic order unreliable.", "r²SCAN can give a metal moments that are too large, or that the real one lacks, and can choose the wrong order."], "caution": "The crystal's structure or ground state is in some doubt; see the notes after the results.", "values": {"filled_shells": {"K 3p": {"electrons_per_atom": 6.0, "centre_eV": -13.88, "lower_mark_eV": -14.0, "upper_mark_eV": -13.5}, "Cu 3d": {"electrons_per_atom": 9.6, "centre_eV": -2.38, "lower_mark_eV": -3.9, "upper_mark_eV": -1.1}, "Am 6d": {"electrons_per_atom": 2.0, "centre_eV": null, "lower_mark_eV": null, "upper_mark_eV": -1.5}, "Am 5f": {"electrons_per_atom": 6.5, "centre_eV": -0.67, "lower_mark_eV": -1.7, "upper_mark_eV": -0.3}, "S 3p": {"electrons_per_atom": 4.6, "centre_eV": -3.01, "lower_mark_eV": -4.5, "upper_mark_eV": -1.3}}, "states_at_the_fermi_level_per_eV_per_atom": 0.6, "mean_states_per_eV_per_atom_in_ranges_from_the_fermi_level": {"−1.5 to 0 eV": 1.38, "−0.3 to 0 eV": 0.76, "0 to 0.3 eV": 0.51, "0 to 1.5 eV": 0.17}, "shares_at_the_fermi_level_percent": {"Am 5f": 67, "S 3p": 22, "Cu 3d": 5, "Am 6d": 3, "the rest": 3}, "states_at_the_fermi_level_per_eV_per_atom_of_its_element": {"Cu 3d": 0.25, "Am 6d": 0.08, "Am 5f": 1.61, "S 3p": 0.26}}, "structure": {"cell": {"a": 4.029, "b": 13.709, "c": 13.821}, "sites": [["K", "4c", 0, 0.1054, 0.25], ["Cu", "4c", 0, 0.8353, 0.25], ["Am", "8f", 0, 0.3658, 0.0592], ["S", "4a", 0, 0, 0], ["S", "4c", 0, 0.4245, 0.25], ["S", "8f", 0, 0.2618, 0.6139]], "relaxed_in": "r²SCAN", "starting_structure": "a guess, made by putting other elements into another crystal's structure, with its cell estimated from like compounds, by learned potentials and a fit to DFT's volumes"}, "ground_state": {"method": "r²SCAN", "program": "our DFT code", "energy_above_hull_meV_per_atom": 0, "magnetic_order": "ferromagnetic"}, "notes_on_the_results": {"notes": ["Part of Am 6d lies far down, among the s bands, which pull its lower mark down to −12.7 eV, and can pull its centre too, which comes out at −4.86 eV, so neither is given as a value.", "Within 1.5 eV of the Fermi level the density of states, per eV and atom and averaged over about 0.1 eV, is highest (3.28) at −0.65 eV. It stays above half of that from −0.83 to −0.43 eV. Unaveraged, it is under 0.002, as in a gap or a very light band, from about +0.88 to +1.23 eV.", "The remaining notes are on the crystal's structure and ground state.", "Spin–orbit coupling takes the ground state's density of states at the Fermi level from 0.60 to 0.82 per eV per atom. So large a change may come from a sharp peak, and is then unreliable."]}, "run_times": {"this_property": ["Our DFT code, r²SCAN single point with density of states (16 atoms, 243 k-points, 1,445-point k-mesh for the density of states, spin-polarised): 5.4 min on 16 vCPUs (Intel Xeon)."]}}